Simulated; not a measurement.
{"formula": "BaMn(SeO4)2", "space_group": "R-3", "property": "dielectric response", "method": {"name": "r²SCAN+U (U = 1.7 eV on Mn) finite displacements for the vibrations and the Born charges, by forces and Berry phases, and HSE06 perturbation theory for the electronic permittivity, at 0 K, in its magnetic order", "program": "dft", "known_error": "In our tests of this method on magnetic insulators in which HSE06 gave a value, most of them with a U, the electronic permittivity was typically 5% from the measured one (12 crystals, whose mean errors reached 10%), and the static one typically 7% (15, many measured at room temperature, whose mean errors reached 21%)."}, "notes": ["Perturbation theory here doesn't take r²SCAN with spin, so the electronic permittivity is HSE06's, on the same structure.", "The indices and the reflectance, at normal incidence, hold well below the gap and above the vibrations, and the polarisability is by Clausius and Mossotti's relation. A single permittivity is a mean over directions, and the single index and the reflectance follow from the mean electronic permittivity. The principal indices are listed lowest first, and the birefringence is their spread.", "Tensors have x along a and y in the plane of a and b, and a Born tensor is that of the atom at its site's listed position, with a row for each direction of the field. An element's sites are numbered in the structure's order.", "The listed frequencies are harmonic, at Γ and transverse, with each degenerate set given once. Stability away from Γ wasn't calculated.", "The remaining notes are on the crystal's structure and ground state.", "In our tests on oxides of divalent Mn or Ni, the gap in r²SCAN with a U was mostly too narrow, by up to 1.8 eV.", "r²SCAN+U can choose the wrong magnetic order, or give one to a crystal that really has none."], "caution": "The crystal's structure or ground state is in some doubt; see the notes after the results.", "structure": {"cell": {"a": 5.106, "c": 22.674}, "sites": [["Ba", "3a", 0, 0, 0], ["Mn", "3b", 0, 0, 0.5], ["Se", "6c", 0, 0, 0.2447], ["O", "6c", 0, 0, 0.3176], ["O", "18f", 0.0025, 0.3107, 0.2239]], "relaxed_in": "r²SCAN+U (U = 1.7 eV on Mn)", "starting_structure": "a calculated one from the Alexandria database"}, "values": {"static_permittivity": 8.89, "electronic_permittivity": 3.0, "ionic_permittivity": 5.89, "refractive_index": 1.73, "principal_refractive_indices": [1.705, 1.746, 1.746], "birefringence": 0.041, "reflectance_below_the_gap": 0.072, "electronic_polarisability_Å3_per_formula_unit": 16.3, "static_permittivity_tensor": [[9.03, 0, 0], [0, 9.03, 0], [0, 0, 8.62]], "electronic_permittivity_tensor": [[3.05, 0, 0], [0, 3.05, 0], [0, 0, 2.91]], "born_charges_e": [{"site": "Ba", "mean": 2.69, "tensor": [[2.78, 0.08, 0], [-0.08, 2.78, 0], [0, 0, 2.5]]}, {"site": "Mn", "mean": 2.65, "tensor": [[2.65, -0.44, 0], [0.44, 2.65, 0], [0, 0, 2.67]]}, {"site": "Se", "mean": 3.35, "tensor": [[3.41, 0.27, 0], [-0.27, 3.41, 0], [0, 0, 3.23]]}, {"site": "O1", "mean": -1.51, "tensor": [[-1.31, -0.06, 0], [0.06, -1.31, 0], [0, 0, -1.91]]}, {"site": "O2", "mean": -1.5, "tensor": [[-1.28, 0.28, 0.04], [0.3, -1.93, 0.44], [0.05, 0.41, -1.3]]}], "infrared_active_frequencies_cm-1": [85, 96, 107, 169, 192, 268, 332, 384, 424, 830, 844, 850], "permittivity_that_each_adds": [1.24, 1.21, 0.68, 0.17, 1.32, 0.09, 0.09, 0.31, 0.39, 0.03, 0.09, 0.27], "other_optical_frequencies_cm-1": [114, 136, 181, 259, 353, 426, 427, 831, 846, 888], "highest_polar_longitudinal_frequency_cm-1": 911}, "ground_state": {"method": "r²SCAN+U", "program": "dft", "energy_above_hull_meV_per_atom": 52, "magnetic_order": "ferromagnetic", "kind_of_order_is_decided_in_this_method": false}, "notes_on_the_results": {"notes": ["Of the 5.89 that the ions add to the mean permittivity, 1.32 comes from the vibration at 192 cm⁻¹ (kinetic energy 70% Mn and 21% O), 1.24 from that at 85 cm⁻¹ (60% Ba and 22% O) and 1.21 from that at 96 cm⁻¹ (68% Ba, 16% Se and 15% O). The polar vibrations' mean frequency, weighted by what each adds and taken over inverse squares, is 120 cm⁻¹.", "The lowest optical vibration's kinetic energy is 60% Ba and 22% O, and the highest one's 78% O and 22% Se.", "The structure's symmetry forbids piezoelectricity.", "For comparison, the crystal was relaxed again and calculated wholly in PBEsol, with a U of 3.9 eV on Mn. Its volume there is 1.0% smaller. Its gap on the k-mesh is then 2.54 eV. That gives a mean electronic permittivity of 3.38 and a static one of 10.2, with the lowest vibration at 80 cm⁻¹. That relaxation, and any run in PBEsol with phonons or Berry phases, count in this record's times, but not in its values.", "The remaining notes are on the crystal's structure and ground state.", "The magnetic order is undecided, since the lowest states are too close to rank with confidence.", "The gap depends on the order: in r²SCAN+U and on the same k-points, another state, with opposed spins and no net moment, has a gap that is 0.12 eV wider."]}, "run_times": {"this_property": ["r²SCAN+U finite-difference Γ-point phonons with their ground state (12 atoms, 64 k-points, spin-polarised): 65 s on 16 vCPUs (AMD EPYC).", "r²SCAN+U single point with Berry-phase polarisation (12 atoms, 5×5×5 k-mesh, spin-polarised): 15 s on 4 vCPUs (AMD EPYC).", "r²SCAN+U single point with Berry-phase polarisation, 12 runs (12 atoms, 5×5×5 k-mesh, spin-polarised): 15 to 18 s each on 16 vCPUs (AMD EPYC), summing to 3.2 min.", "HSE06 single point (12 atoms, 16 k-points, spin-polarised): 13 s on 16 vCPUs (AMD EPYC).", "HSE06 DFPT permittivity and Born charges with their ground state (12 atoms, 16 k-points, further k-points of its own for the field's response, spin-polarised): 93 s on 16 vCPUs (AMD EPYC).", "PBEsol+U single point, 2 runs (12 atoms, spin-polarised): 9 s (64 k-points) and 20 s (256 k-points) on 4 vCPUs (AMD EPYC).", "PBEsol+U relaxation (12 atoms, 64 k-points, spin-polarised, 6 steps): 17 s on 4 vCPUs (AMD EPYC).", "PBEsol+U single point with band energies (12 atoms, 256 k-points, bands at 68 k-points, spin-polarised): 12 s on 16 vCPUs (AMD EPYC).", "PBEsol+U single point with band energies, 2 runs (12 atoms, 256 k-points, spin-polarised): 21 s (bands at 15 k-points) and 24 s (bands at 25 k-points) on 4 vCPUs (AMD EPYC).", "PBEsol+U DFPT Γ-point phonons, permittivity and Born charges with their ground state (12 atoms, 81 k-points, further k-points of its own for the field's response, spin-polarised): 31 s on 16 vCPUs (AMD EPYC).", "Together these used 1.9 vCPU-hours."]}}